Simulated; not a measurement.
{"formula": "ScFeGa", "space_group": "Imma", "property": "magnetocrystalline anisotropy and orbital moments", "method": {"name": "r²SCAN with spin–orbit coupling, in the projected form, by second variation, summed by tetrahedra, without the spins' canting", "program": "dft", "known_error": "On 20 ferromagnetic metals in our tests, given their measured structures and orders, it had the measured easy direction for 16 and the anisotropy constant within a factor of two for 10, but another order can reverse its sign. r²SCAN has no unique form for spins that can tilt. On 60 random magnets with small cells, in the DFT code but with smearing, older PAW data and coarser k-meshes, the spin–orbit part in its multicollinear form, which we trust less, differed from the projected form's by a median of 21%, and had the other sign for 6."}, "notes": ["The anisotropy field is 2K/M, the magnetic hardness is √(K/μ₀M²), and the bound on the energy product is for a coercivity as large as that field.", "The anisotropy is for 0 K, and includes the dipolar energy. We haven't tested the orbital moments against measurements.", "The remaining notes are on the crystal's structure and ground state.", "r²SCAN puts the magnetic metals Cr, Fe and Co too low in energy beside many of their compounds, so one that has been made can seem unstable, most of all where that element is among its competing phases.", "r²SCAN can give a metal moments that are too large, or that the real one lacks, and can choose the wrong order."], "structure": {"cell": {"a": 5.059, "b": 5.204, "c": 7.193}, "sites": [["Sc", "4e", 0, 0.25, 0.6164], ["Fe", "4c", 0.25, 0.25, 0.25], ["Ga", "4a", 0, 0, 0]], "relaxed_in": "r²SCAN", "starting_structure": "a calculated one from the Alexandria database"}, "values": {"anisotropy_constant_MJ_per_m3": 0.19, "anisotropy_energy_meV_per_magnetic_atom": 0.056, "easy_axis": "b", "hard_axis": "a", "direction_is_clear_of_the_k_point_error": true, "anisotropy_field_T": 1.2, "magnetic_hardness_parameter": 1.2, "bound_on_the_energy_product_kJ_per_m3": 33, "spin_magnetisation_T": 0.41, "orbital_moments_μB": {"spins along b": {"Sc": -0.004, "Fe": 0.057}, "spins along c": {"Sc": -0.004, "Fe": 0.052}}}, "ground_state": {"method": "r²SCAN", "program": "dft", "energy_above_hull_meV_per_atom": 35, "magnetic_order": "ferromagnetic"}, "notes_on_the_results": {"notes": ["Spin–orbit coupling is added to the collinear state by second variation. In r²SCAN the spin moments within atomic spheres are Sc −0.41, Fe 2.49, Ga −0.04 μB. The magnetic atoms are taken to be those of Fe.", "The easiest direction is b. Spins along c cost 0.056 meV per magnetic atom more, and along a, the hardest, 0.165. The barrier between the first two is K = 0.189 MJ/m³, to within about 0.009 from the k-points and how they are summed.", "In meV per magnetic atom, the energy along c less that along b is made of +0.059 from spin–orbit coupling in second variation with smearing, −0.001 from removing the smearing and −0.002 from the dipolar fields between the atoms (without a sample's shape). Half the change in each element's spin–orbit energy is Sc −0.004, Fe +0.082, Ga −0.019. That splits what two elements cause together equally between them, and would add up to the first part if second order were exact.", "Orbital moments are means over a site's atoms, projected on orthogonalised (Löwdin) atomic orbitals, in second variation, and positive where parallel to the atom's spin.", "The dipolar part is summed over the spin density of the run without spin–orbit coupling. It leaves out each atom's field on itself, taking an atom to be all the points that lie nearest to it.", "In its projected form, r²SCAN sees the spin density only along the direction that is being tested, so a tilt of the spins away from that direction has no exchange field. Symmetry lets the spins cant when they lie along some of these directions. The projected form leaves out the energy of that canting, which can exceed the whole anisotropy, and reverse its sign.", "The finest k-mesh has 3,456 points. The directions' energies are summed on it by tetrahedra, which have no smearing but converge more slowly with the k-mesh. The density, the spin and orbital moments and the elements' shares have a Gaussian smearing of 0.1 eV. The PAW data and the cutoff, of 561 eV, are the defaults of the DFT code."]}, "run_times": {"this_property": ["r²SCAN single point (6 atoms, 432 k-points, spin-polarised): 23 s on 4 vCPUs (Intel Xeon).", "NumPy and SciPy, dipolar sum over the spin density: 3 s on 4 vCPUs (Intel Xeon).", "r²SCAN single point with force-theorem magnetic anisotropy, continued from the converged state (6 atoms, 432 k-points, 3,456-point k-mesh for the non-self-consistent bands, spin-polarised): 2.4 min on 4 vCPUs (Intel Xeon).", "Together these used 11 vCPU-minutes."]}}